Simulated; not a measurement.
{"series": "Ions by the loss of NMe2 from Ga(NMe2)ₙ, in the gas", "what_changes": "the number of NMe2 ligands, n", "about": "These values are gathered from the members' own records, and the series may have further members that aren't given here. A pair of members is compared in the methods that have both. The methods disagree on it if two put it in opposite orders, each by more than any stated margin, and it's otherwise too close to tell if one is within that margin. Signs are counted likewise. A percentage is null where the mean size is within the margin. Agreement between methods doesn't show that they're right.", "quantities": [{"quantity": "the threshold at 0 K of dissociative attachment, with the electron on what is lost, in eV", "methods_and_checks": ["A threshold is the least energy that an electron has to bring for the parts at rest, with no barrier or resonance calculated, and a negative one means that the step gives out energy. Single points in PySCF, in a triple-zeta basis with diffuse functions (quadruple zeta for CCSD(T)), on ωB97X-D3(BJ) structures, with a shared spin–orbit shift and, unless the value is vertical, zero-point energy. A member may never have been made. Each ion has the lowest form that any start reached. Other isomers weren't searched for, and may lie lower. Thresholds of attachment aren't checked against measurements."], "members": [{"member": "e⁻ + Ga(NMe2) → Ga + NMe2⁻", "ωB97M-V": 2.6, "PBE0-D3(BJ)": 2.61, "r²SCAN-D4": 2.58, "B2GP-PLYP-D3(BJ)": 2.74, "CCSD(T)": 2.67}, {"member": "e⁻ + Ga(NMe2)2 → Ga(NMe2) + NMe2⁻", "ωB97M-V": 0.48, "PBE0-D3(BJ)": 0.6, "r²SCAN-D4": 0.64, "B2GP-PLYP-D3(BJ)": 0.61, "CCSD(T)": 0.59}, {"member": "e⁻ + Ga(NMe2)3 → Ga(NMe2)2 + NMe2⁻", "ωB97M-V": 2.71, "PBE0-D3(BJ)": 2.6, "r²SCAN-D4": 2.44, "B2GP-PLYP-D3(BJ)": 2.75}], "agreement": {"margin": 0.05, "all methods": {"on_each_member's_sign": {"agree": 3, "disagree": 0}, "on_each_pair's_order": {"agree": 2, "disagree": 1}}, "PBE0-D3(BJ) against ωB97M-V": {"on_each_member's_sign": {"agree": 3, "disagree": 0}, "on_each_pair's_order": {"agree": 2, "disagree": 0, "too_close_to_tell": 1}, "mean_difference": 0.00667, "mean_absolute_difference_as_percent_of_the_mean_size": 4.1, "mean_absolute_difference_in_changes_between_members_as_percent_of_their_mean_size": 10.3}, "r²SCAN-D4 against ωB97M-V": {"on_each_member's_sign": {"agree": 3, "disagree": 0}, "on_each_pair's_order": {"agree": 2, "disagree": 1}, "mean_difference": -0.0433, "mean_absolute_difference_as_percent_of_the_mean_size": 7.8, "mean_absolute_difference_in_changes_between_members_as_percent_of_their_mean_size": 19.3}, "B2GP-PLYP-D3(BJ) against ωB97M-V": {"on_each_member's_sign": {"agree": 3, "disagree": 0}, "on_each_pair's_order": {"agree": 2, "disagree": 0, "too_close_to_tell": 1}, "mean_difference": 0.103, "mean_absolute_difference_as_percent_of_the_mean_size": 5.4, "mean_absolute_difference_in_changes_between_members_as_percent_of_their_mean_size": 4.5}, "CCSD(T) against ωB97M-V": {"on_each_member's_sign": {"agree": 2, "disagree": 0}, "on_each_pair's_order": {"agree": 1, "disagree": 0}, "mean_difference": 0.09, "mean_absolute_difference_as_percent_of_the_mean_size": 5.8, "mean_absolute_difference_in_changes_between_members_as_percent_of_their_mean_size": 1.9}}}, {"quantity": "the threshold at 0 K of dissociative ionisation, in eV", "methods_and_checks": ["A threshold is the least energy that an electron has to bring for the parts at rest, with no barrier or resonance calculated, and a negative one means that the step gives out energy. Single points in PySCF, in a triple-zeta basis with diffuse functions (quadruple zeta for CCSD(T)), on ωB97X-D3(BJ) structures, with a shared spin–orbit shift and, unless the value is vertical, zero-point energy. A member may never have been made. Each ion has the lowest form that any start reached. Other isomers weren't searched for, and may lie lower. The check that follows covers only the members that are marked as within it. On 16 measured thresholds of dissociative ionisation (of halomethanes, three hydrides and three carbonyls), ωB97M-V is off by a mean of 0.25 eV (2.1%), which passes the limit of 3% that was set beforehand, as do its trends."], "members": [{"member": "e⁻ + Ga(NMe2) → Ga⁺ + NMe2 + 2 e⁻", "ωB97M-V": 8.98, "PBE0-D3(BJ)": 9.04, "r²SCAN-D4": 9.14, "B2GP-PLYP-D3(BJ)": 9.15, "CCSD(T)": 9.16}, {"member": "e⁻ + Ga(NMe2)2 → Ga(NMe2)⁺ + NMe2 + 2 e⁻", "ωB97M-V": 8.32, "PBE0-D3(BJ)": 8.29, "r²SCAN-D4": 8.36, "B2GP-PLYP-D3(BJ)": 8.5, "CCSD(T)": 8.62}, {"member": "e⁻ + Ga(NMe2)3 → Ga(NMe2)2⁺ + NMe2 + 2 e⁻", "ωB97M-V": 9.37, "PBE0-D3(BJ)": 9.23, "r²SCAN-D4": 9.17, "B2GP-PLYP-D3(BJ)": 9.35}], "agreement": {"margin": 0.05, "all methods": {"on_each_member's_sign": {"agree": 3, "disagree": 0}, "on_each_pair's_order": {"agree": 2, "disagree": 0, "too_close_to_tell": 1}}, "PBE0-D3(BJ) against ωB97M-V": {"on_each_member's_sign": {"agree": 3, "disagree": 0}, "on_each_pair's_order": {"agree": 3, "disagree": 0}, "mean_difference": -0.0367, "mean_absolute_difference_as_percent_of_the_mean_size": 0.9, "mean_absolute_difference_in_changes_between_members_as_percent_of_their_mean_size": 19.0}, "r²SCAN-D4 against ωB97M-V": {"on_each_member's_sign": {"agree": 3, "disagree": 0}, "on_each_pair's_order": {"agree": 2, "disagree": 0, "too_close_to_tell": 1}, "mean_difference": 0.0, "mean_absolute_difference_as_percent_of_the_mean_size": 1.5, "mean_absolute_difference_in_changes_between_members_as_percent_of_their_mean_size": 34.3}, "B2GP-PLYP-D3(BJ) against ωB97M-V": {"on_each_member's_sign": {"agree": 3, "disagree": 0}, "on_each_pair's_order": {"agree": 3, "disagree": 0}, "mean_difference": 0.11, "mean_absolute_difference_as_percent_of_the_mean_size": 1.4, "mean_absolute_difference_in_changes_between_members_as_percent_of_their_mean_size": 19.0}, "CCSD(T) against ωB97M-V": {"on_each_member's_sign": {"agree": 2, "disagree": 0}, "on_each_pair's_order": {"agree": 1, "disagree": 0}, "mean_difference": 0.24, "mean_absolute_difference_as_percent_of_the_mean_size": 2.8, "mean_absolute_difference_in_changes_between_members_as_percent_of_their_mean_size": 18.2}}}, {"quantity": "the threshold at 0 K of dissociative attachment, with the electron on what remains, in eV", "methods_and_checks": ["A threshold is the least energy that an electron has to bring for the parts at rest, with no barrier or resonance calculated, and a negative one means that the step gives out energy. Single points in PySCF, in a triple-zeta basis with diffuse functions (quadruple zeta for CCSD(T)), on ωB97X-D3(BJ) structures, with a shared spin–orbit shift and, unless the value is vertical, zero-point energy. A member may never have been made. Each ion has the lowest form that any start reached. Other isomers weren't searched for, and may lie lower. Thresholds of attachment aren't checked against measurements."], "members": [{"member": "e⁻ + Ga(NMe2) → Ga⁻ + NMe2", "note": "One determinant may give only part of the spin–orbit lowering of the free Ga⁻, so thresholds that produce it may be too high.", "ωB97M-V": 2.89, "PBE0-D3(BJ)": 2.67, "r²SCAN-D4": 2.56, "B2GP-PLYP-D3(BJ)": 3.03, "CCSD(T)": 2.93}, {"member": "e⁻ + Ga(NMe2)3 → Ga(NMe2)2⁻ + NMe2", "ωB97M-V": 1.49, "PBE0-D3(BJ)": 1.44, "r²SCAN-D4": 1.28, "B2GP-PLYP-D3(BJ)": 1.64}], "agreement": {"margin": 0.05, "all methods": {"on_each_member's_sign": {"agree": 2, "disagree": 0}, "on_each_pair's_order": {"agree": 1, "disagree": 0}}, "PBE0-D3(BJ) against ωB97M-V": {"on_each_member's_sign": {"agree": 2, "disagree": 0}, "on_each_pair's_order": {"agree": 1, "disagree": 0}, "mean_difference": -0.135, "mean_absolute_difference_as_percent_of_the_mean_size": 6.2, "mean_absolute_difference_in_changes_between_members_as_percent_of_their_mean_size": 12.1}, "r²SCAN-D4 against ωB97M-V": {"on_each_member's_sign": {"agree": 2, "disagree": 0}, "on_each_pair's_order": {"agree": 1, "disagree": 0}, "mean_difference": -0.27, "mean_absolute_difference_as_percent_of_the_mean_size": 12.3, "mean_absolute_difference_in_changes_between_members_as_percent_of_their_mean_size": 8.6}, "B2GP-PLYP-D3(BJ) against ωB97M-V": {"on_each_member's_sign": {"agree": 2, "disagree": 0}, "on_each_pair's_order": {"agree": 1, "disagree": 0}, "mean_difference": 0.145, "mean_absolute_difference_as_percent_of_the_mean_size": 6.6, "mean_absolute_difference_in_changes_between_members_as_percent_of_their_mean_size": 0.7}}}]}